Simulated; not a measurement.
{"formula": "Ga4Sb3As", "space_group": "P-43m", "property": "point defect", "of": {"defect": "interstitial As"}, "method": {"name": "r²SCAN+rVV10 supercell at one k-point, searched from several starting structures in PBEsol, corrected for its size, and set against HSE06's band edges", "program": "VASP 6.6.1, with our DFT code for the band edges and the permittivity, and pydefect 0.10.1 for the correction", "known_error": "This sort of defect wasn't checked systematically, but donors' levels deeper than 0.1 eV were 0.4 eV from measured ones on average, and anion vacancies' 0.6 eV; formation energies were 0.5 eV off for Schottky and Frenkel pairs, nearly all in halides, and a like calculation of neutral oxygen vacancies was 0.8 eV off."}, "notes": ["Charges from +3 to −3 were calculated, in a supercell of 48 atoms whose images lie 10.4 Å apart. There, at one mean-value k-point, away from Γ, VASP relaxed 24 defect structures with PBEsol, and then, with r²SCAN+rVV10, the best at each charge that the defect held. A relaxation stops, often at its first step in the second functional, once it is predicted to gain under 4 meV more in the first or 8 meV in the second, and that gain is counted. One that runs out of steps may have up to 50 meV left. The size correction (after Kumagai and Oba) uses a static permittivity of 14.5, from our DFT code's perturbation theory with r²SCAN. That functional gives this crystal a direct gap of only 0.37 eV, so the permittivity is a rough one, from a coarse k-mesh that avoids the points of high symmetry.", "The remaining notes are on the crystal's structure and ground state.", "With spin–orbit coupling a gap in r²SCAN+rVV10 is usually too narrow, so it needn't be nearer the real one than the gap without."], "caution": "Some of these results are doubtful; see the notes after them.", "structure": {"cell": {"a": 5.993}, "sites": [["Ga", "4e", 0.241, 0.241, 0.241], ["Sb", "3c", 0, 0.5, 0.5], ["As", "1a", 0, 0, 0]], "relaxed_in": "r²SCAN+rVV10", "starting_structure": "an ordered model of a disordered alloy, made by putting other elements into a structure from the Materials Project or the Crystallography Open Database and relaxing it with the learned potential PET-OMat"}, "values": {"host_band_gap_eV": 0.47, "stable_charges": [1, 0, -1], "transition_levels": [{"charges": "+1/0", "above_valence_band_eV": 0.2, "below_conduction_band_eV": 0.27}, {"charges": "0/-1", "above_valence_band_eV": 0.21, "below_conduction_band_eV": 0.26}], "formation_energy_with_fermi_level_at_valence_band_top_eV": {"+3": 3.34, "+2": 3.14, "+1": 2.75, "0": 2.95, "-1": 3.16}, "formation_energy_with_fermi_level_in_mid_gap_eV": 2.93, "growth_for_these_energies": {"favours_the_defect": "most", "chemical_potentials_from_elements_at_0_K_eV": {"As": -0.47}, "in_equilibrium_with": ["the phases into which the crystal would decompose, in its place", "elemental Sb", "solid GaAs from the Materials Project"]}, "opposite_growth": {"chemical_potentials_from_elements_at_0_K_eV": {"As": -0.88}, "in_equilibrium_with": ["the phases into which the crystal would decompose, in its place", "elemental Ga", "solid GaSb from the Materials Project"], "adds_to_formation_energy_eV": 0.41}, "unpaired_electrons": {"+1": 0, "0": 1, "-1": 0}, "capture_of_a_carrier": {"charge_before": 0, "captures": "electron", "zero_phonon_line_eV": 0.26, "relaxation_energy_eV": 0.24, "mean_phonon_energy_meV": 17, "huang_rhys_factor": 14.5, "classical_barrier_to_nonradiative_capture_eV": 0.0, "emission_peak_if_radiative_eV": null, "emission_width_at_300_K_eV": null}}, "ground_state": {"method": "r²SCAN+rVV10", "program": "our DFT code", "energy_above_hull_meV_per_atom": 24, "magnetic_order": "none"}, "notes_on_the_results": {"notes": ["Aligned by the mean electrostatic potential, HSE06's valence-band top lies 0.14 eV below r²SCAN+rVV10's, and its conduction-band bottom 0.23 eV above r²SCAN+rVV10's, whose gap is 0.10 eV with the supercell's settings. Spin–orbit coupling is left out, and may narrow that gap by up to a few tenths of an eV. Unless it is said below, a deep level stays put while those edges move, so its depth changes by that edge's shift.", "At a charge of −1, it has 1 As at 2.39 Å and 2 Ga at 2.41 Å, and one As atom has moved 1.3 Å away from it. At a charge of 0, with one unpaired electron and 54% of the atoms' spin on two As, it has 1 As at 2.37 Å and 2 Ga at 2.42 to 2.52 Å, and one As atom has moved 1.3 Å away from it. At a charge of +1, it has 1 Ga at 2.36 Å and 2 Sb at 2.59 Å, and one Ga atom has moved 0.8 Å away from it.", "At a charge of +3 it or the atoms near it can rearrange, but the best such structure that was found misses being stable by 0.59 eV where it comes nearest: it has 6 Sb at 2.91 to 3.03 Å and 4 Ga at 2.92 to 2.94 Å.", "These energies put the crystal 24 meV per atom above its competing phases of other formulas, which is within the functional's error, so it is taken as level with them, which narrows the chemical potentials' range or fixes them. From its element at 0 K, whatever else that would form, it costs 0.47 eV less.", "At a charge of 0 the defect can capture an electron from the conduction-band bottom, which frees 0.26 eV. The atoms then move, by 4.7 amu^½ Å in mass-weighted distance, and give 0.24 eV to phonons, so the emission peaks at 0.02 eV. By the forces that set off that motion, the phonons' mean energy is 17 meV, and so the Huang–Rhys factor is 14. That makes the band 0.15 eV wide at half its height in the cold, and 0.27 eV at 300 K. The two states' parabolas cross 0.00 eV up, which is the classical barrier to capture without light. Any error in HSE06's gap passes into these energies. Stiff modes rule the phonons' mean energy, so the Huang–Rhys factor is a lower bound. By these energies so much of what the capture frees goes to phonons that it would hardly give light, so its peak and width are only for information. In our tests in GaN, this method's emission peaks were 0.15 to 0.9 eV too low.", "These numbers aren't settled, and are only for information. With the Fermi level at the valence-band top, the formation energy came out at 8.29 eV at a charge of −3.", "The charge 0 is stable by only 0.01 eV, which is within this method's error, so it may not be stable at all. Each charge's spin was chosen in PBEsol, at a k-point that splits degenerate levels, so a higher one may be the true one. Only its likeliest places were calculated, so a lower one may have been missed. Only the nearest neighbours are listed, so longer bonds may be left out.", "The remaining notes are on the crystal's structure and ground state.", "In r²SCAN+rVV10, a gap as narrow as this crystal's is often half the real one, or less."]}, "run_times": {"this_property": ["Our DFT code, r²SCAN single point, 2 runs (8 atoms): 6 s (54 k-points) and 9 s (256 k-points) on 4 vCPUs (AMD EPYC).", "Our DFT code, r²SCAN single point with band energies, 4 runs (8 atoms): from 7 s (108 k-points, bands at 3 k-points) to 15 s (108 k-points, bands at 51 k-points) on 4 vCPUs (AMD EPYC), summing to 39 s.", "Our DFT code, HSE06 single point with band energies, 2 runs (8 atoms, 5×5×5 k-mesh): 58 s (bands at 3 k-points) and 59 s (bands at 1 k-point) on 16 vCPUs (AMD EPYC).", "Our DFT code, r²SCAN DFPT permittivity and Born charges with their ground state (8 atoms, 54 k-points): 1.9 min on 4 vCPUs (AMD EPYC).", "Our DFT code, r²SCAN DFPT Γ-point phonons with their ground state (8 atoms, 54 k-points): 10 min on 4 vCPUs (AMD EPYC).", "pydefect, finite-size charge corrections, 29 runs: 2 to 3 s each on 4 vCPUs, summing to 60 s.", "Its runs, timed or not, include those on the perfect crystal, and any on an element, but not those behind its hull of competing phases."]}}